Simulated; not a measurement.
{"formula": "Sc2HfNi3", "space_group": "Cmmm", "property": "relaxed structure and formation energy", "method": {"name": "r²SCAN", "program": "dft", "known_error": "On alloys and other crystals with few anions or none in our tests, it missed measured formation enthalpies by 0.05 eV per atom and volumes by 1.5% on average. Its competing phases and elements may have used any of our builds. Put on one zero, their energies agreed within 0.13 meV per atom in nine of ten, but about one magnetic run in fifty ended in another state."}, "notes": ["A learned potential took the relaxation's first steps, and DFT finished it. No distortion of lower symmetry was looked for, except any that an order of spins or orbitals brings, so the crystal may be unstable against one.", "The values with spin–orbit coupling rest on a further run, with no atom moved. All the others leave it out.", "The hull is built from a list of measured and predicted phases of these elements, in the same method. Most of those were relaxed by a learned potential and then loosely by DFT, which in a few left the potential's cell as it was.", "In our tests the cohesive energies of 22 transition metals missed by 0.4 eV per atom on average, and a compound carries its elements' errors in proportion.", "The states at the Fermi level are averaged over about 0.1 eV.", "A label such as Ni1 counts that element's sites, in the structure's order.", "The formation energy is relative to hcp Sc (ferromagnetic in r²SCAN, unlike the real metal; the moments lower that metal by about 40 meV per Sc atom), hcp Hf and ferromagnetic fcc Ni.", "Our list of phases has no other structure of this formula, so none was compared."], "values": {"formation_energy_eV_per_atom": -0.456, "energy_above_hull_meV_per_atom": 21, "cohesive_energy_eV_per_atom": 5.19, "band_gap_eV": 0.0, "states_at_fermi_level_per_eV_per_atom": 0.73, "unenhanced_sommerfeld_coefficient_mJ_per_K2_per_mol_of_atoms": 1.72, "density_g_per_cm3": 7.8, "volume_Å3_per_atom": 15.76, "magnetic_order": "none", "formation_energy_with_spin_orbit_eV_per_atom": -0.46, "band_gap_with_spin_orbit_eV": 0.0, "states_at_fermi_level_with_spin_orbit_per_eV_per_atom": 0.73, "dimensions_of_bonding": 3, "is_polar": false, "nearest_neighbours_Å": {"Hf–Ni": 2.62, "Sc–Ni": 2.73}, "neighbours": {"Sc": "8 Ni (4 at 2.73, 2 at 2.79 and 2 at 2.86 Å), 4 Sc (2 at 3.12 and 2 at 3.14 Å) and 2 Hf at 3.20 Å", "Hf": "8 Ni (4 at 2.62 and 4 at 2.72 Å), 2 Hf at 3.14 Å and 4 Sc at 3.20 Å", "Ni1": "4 Hf at 2.72 Å, 4 Sc at 2.79 Å and 6 Ni (4 at 3.05 and 2 at 3.14 Å)", "Ni2": "2 Hf at 2.62 Å, 6 Sc (4 at 2.73 and 2 at 2.86 Å) and 4 Ni (2 at 3.05 and 2 at 3.14 Å)"}, "lowest_mixture_of_other_formulas": [{"formula": "ScNi", "space_group": "Pm-3m", "share_of_atoms": 0.667, "formation_energy_eV_per_atom": -0.466, "structure_is_from": "the Materials Project"}, {"formula": "HfNi", "space_group": "Cmcm", "share_of_atoms": 0.333, "formation_energy_eV_per_atom": -0.5, "structure_is_from": "the Materials Project"}], "energy_above_that_mixture_meV_per_atom": 21}, "structure": {"cell": {"a": 4.436, "b": 13.58, "c": 3.14}, "sites": [["Sc", "4i", 0, 0.3305, 0], ["Hf", "2a", 0, 0, 0], ["Ni", "2c", 0.5, 0, 0.5], ["Ni", "4j", 0, 0.1545, 0.5]], "relaxed_in": "r²SCAN", "before_relaxation": {"source": "a calculated one from the Alexandria database", "space_group": "Cmmm", "cell": {"a": 4.455, "b": 13.527, "c": 3.196}, "sites": [["Sc", "4i", 0, 0.3309, 0], ["Hf", "2a", 0, 0, 0], ["Ni", "2c", 0.5, 0, 0.5], ["Ni", "4j", 0, 0.1564, 0.5]]}}, "notes_on_the_results": {"notes": ["The relaxed crystal is itself among the listed phases, one from Alexandria.", "No lower state came from starting with parallel or opposed spins."]}, "run_times": {"relaxation_and_ground_state": ["The learned potential PET-OMat, first guess at the structure, which DFT may not use (6 atoms): 8 s on 4 vCPUs (Intel Xeon).", "r²SCAN single point, 14 runs: from 9 s (6 atoms, 336 k-points, light settings) to 26 s (12 atoms, 162 k-points, spin-polarised, light settings) on 4 vCPUs (AMD EPYC), summing to 3.7 min.", "r²SCAN relaxation (6 atoms, 384 k-points, 5 steps): 22 s on 4 vCPUs (AMD EPYC).", "r²SCAN relaxation (6 atoms, 936 k-points, 5 steps): 14 s on 16 vCPUs (AMD EPYC).", "r²SCAN single point with band energies (6 atoms, 432 k-points, bands at 367 k-points): 9 s on 16 vCPUs (AMD EPYC).", "r²SCAN single point with density of states (6 atoms, 243 k-points, 1,944-point k-mesh for the density of states): 12 s on 4 vCPUs (AMD EPYC).", "r²SCAN+SOC single point with density of states (6 atoms, 243 k-points, 1,944-point k-mesh for the density of states): 20 s on 16 vCPUs (AMD EPYC).", "Together these used 29 vCPU-minutes."]}}